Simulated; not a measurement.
{"formula": "MgCoGa", "space_group": "I4mm", "property": "relaxed structure and formation energy", "method": {"name": "r²SCAN", "program": "dft", "known_error": "On magnetic metals in our tests, it missed measured formation enthalpies by 0.08 eV per atom and volumes by 2% on average. Its competing phases and elements may have used any of our builds. Put on one zero, their energies agreed within 0.13 meV per atom in nine of ten, but about one magnetic run in fifty ended in another state."}, "notes": ["A learned potential took the relaxation's first steps, and DFT finished it. No distortion of lower symmetry was looked for, except any that an order of spins or orbitals brings, so the crystal may be unstable against one.", "The hull is built from a list of measured and predicted phases of these elements, in the same method. Most of those were relaxed by a learned potential and then loosely by DFT, which in a few left the potential's cell as it was.", "In our tests the cohesive energies of 22 transition metals missed by 0.4 eV per atom on average, and a compound carries its elements' errors in proportion.", "The states at the Fermi level are averaged over about 0.1 eV.", "The formation energy is relative to hcp Mg, ferromagnetic fcc Co (lower in r²SCAN than its usual form) and α-Ga.", "r²SCAN puts the magnetic metals Cr, Fe and Co too low in energy beside many of their compounds, so one that has been made can seem unstable, most of all where that element is among its competing phases. In our tests, the formation energies of CoSb, Co₂P, Zr₂Co, HfCo₂, FeGe, FeSi and Cr₃Si lay about 0.1 to 0.2 eV per atom above measured ones, but those of Pt's alloys with Cr or Fe (CrPt₃, FePt, FePt₃ and Fe₃Pt) lay about as far below.", "r²SCAN can give a metal moments that are too large, or that the real one lacks, and can choose the wrong order."], "caution": "Some of these results are doubtful; see the notes after them.", "structure": {"cell": {"a": 3.07, "c": 9.219}, "sites": [["Mg", "2a", 0, 0, 0], ["Co", "2a", 0, 0, 0.3258], ["Ga", "2a", 0, 0, 0.7003]], "relaxed_in": "r²SCAN", "before_relaxation": {"source": "a calculated one from the Alexandria database", "space_group": "I4mm", "cell": {"a": 3.064, "c": 9.394}, "sites": [["Mg", "2a", 0, 0, 0], ["Co", "2a", 0, 0, 0.3263], ["Ga", "2a", 0, 0, 0.7056]]}}, "values": {"formation_energy_eV_per_atom": -0.074, "energy_above_hull_meV_per_atom": 123, "cohesive_energy_eV_per_atom": 3.17, "band_gap_eV": 0.0, "states_at_fermi_level_per_eV_per_atom": 0.36, "unenhanced_sommerfeld_coefficient_mJ_per_K2_per_mol_of_atoms": 0.86, "density_g_per_cm3": 5.85, "volume_Å3_per_atom": 14.48, "magnetic_order": "antiferromagnetic", "kind_of_order_is_decided_in_this_method": true, "net_moment_μB_per_formula_unit": 0.0, "dimensions_of_bonding": 3, "is_polar": true, "nearest_neighbours_Å": {"Co–Ga": 2.46, "Mg–Co": 2.7}, "neighbours": {"Mg": "5 Co (4 at 2.70 and 1 at 3.00 Å), 5 Ga (1 at 2.76 and 4 at 2.85 Å) and 4 Mg at 3.07 Å", "Co": "4 Ga at 2.46 Å and 5 Mg (4 at 2.70 and 1 at 3.00 Å)", "Ga": "4 Co at 2.46 Å and 5 Mg (1 at 2.76 and 4 at 2.85 Å)"}, "shortest_distances_of_other_pairs_Å": {"Co–Co": 3.07, "Ga–Ga": 3.07}, "lowest_mixture_of_other_formulas": [{"formula": "Mg3Co4Ga2", "space_group": "C2/m", "share_of_atoms": 0.536, "formation_energy_eV_per_atom": -0.159, "structure_is_from": "our own calculations"}, {"formula": "MgCoGa2", "space_group": "P2_1/c", "share_of_atoms": 0.381, "formation_energy_eV_per_atom": -0.219, "structure_is_from": "OQMD"}, {"formula": "Mg5Ga2", "space_group": "Ibam", "share_of_atoms": 0.083, "formation_energy_eV_per_atom": -0.142, "structure_is_from": "the Materials Project"}], "energy_above_that_mixture_meV_per_atom": 106}, "notes_on_the_results": {"notes": ["The crystal lies 123 meV per atom above another structure of this formula, one from OQMD in space group Imma. That structure has a formation energy of −0.197 eV per atom and 14.6 Å³ per atom, and is listed with 6 atoms in its primitive cell. On its own mesh of k-points, that structure's gap is zero in r²SCAN.", "In its magnetic order, a distortion strains the crystal by up to 2.0%, which is averaged out in the structure that is given."]}, "run_times": {"relaxation_and_ground_state": ["The learned potential PET-OMat, first guess at the structure, which DFT may not use (3 atoms): 10 s on 4 vCPUs (AMD EPYC).", "r²SCAN single point, 13 runs: from 4 s (3 atoms, 972 k-points, light settings) to 29 s (12 atoms, 400 k-points, spin-polarised, light settings) on 4 vCPUs, summing to 2.4 min.", "r²SCAN single point, 3 runs (spin-polarised): from 8 s (6 atoms, 1,000 k-points) to 50 s (12 atoms, 432 k-points, light settings) on 16 vCPUs, summing to 77 s.", "r²SCAN relaxation (3 atoms, 864 k-points, spin-polarised, 7 steps): 18 s on 4 vCPUs (Intel Xeon).", "r²SCAN relaxation, 3 runs (spin-polarised): from 13 s (3 atoms, 6,561 k-points, 5 steps) to 34 s (6 atoms, 1,000 k-points, 4 steps) on 16 vCPUs, summing to 74 s.", "r²SCAN single point with band energies (6 atoms, 1,000 k-points, bands at 738 k-points, spin-polarised): 36 s on 16 vCPUs (Intel Xeon).", "Together these used 61 vCPU-minutes."]}}